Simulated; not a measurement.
{"formula": "BaBe2N2", "space_group": "I4/mcm", "property": "dielectric response", "method": {"name": "r²SCAN perturbation theory, at 0 K", "program": "dft", "known_error": "In our tests against measurements, in r²SCAN, electronic permittivities of main-group and closed-shell compounds were typically 4% too high (65 crystals), and static ones under 20 were 4% off (85, mostly measured at room temperature)."}, "notes": ["The indices and the reflectance, at normal incidence, hold well below the gap and above the vibrations, and the polarisability is by Clausius and Mossotti's relation. A single permittivity is a mean over directions, and the single index and the reflectance follow from the mean electronic permittivity. The principal indices are listed lowest first, and the birefringence is their spread.", "Tensors have x along a and y in the plane of a and b, and a Born tensor is that of the atom at its site's listed position, with a row for each direction of the field.", "The listed frequencies are harmonic, at Γ and transverse, with each degenerate set given once. Stability away from Γ wasn't calculated.", "The remaining notes are on the crystal's structure and ground state.", "The gap in r²SCAN is typically 20 to 30% too narrow, by our tests."], "caution": "Some of these results are doubtful; see the notes after them.", "values": {"static_permittivity": 14.3, "electronic_permittivity": 5.08, "ionic_permittivity": 9.22, "refractive_index": 2.25, "principal_refractive_indices": [2.228, 2.228, 2.303], "birefringence": 0.075, "reflectance_below_the_gap": 0.148, "electronic_polarisability_Å3_per_formula_unit": 9.24, "static_permittivity_tensor": [[11.2, 0, 0], [0, 11.2, 0], [0, 0, 20.6]], "electronic_permittivity_tensor": [[4.96, 0, 0], [0, 4.96, 0], [0, 0, 5.3]], "born_charges_e": [{"site": "Ba", "mean": 2.61, "tensor": [[2.13, 0, 0], [0, 2.13, 0], [0, 0, 3.57]]}, {"site": "Be", "mean": 1.46, "tensor": [[2.05, 0.16, 0], [0.16, 2.05, 0], [0, 0, 0.3]]}, {"site": "N", "mean": -2.77, "tensor": [[-3.11, -0.41, 0], [-0.41, -3.11, 0], [0, 0, -2.08]]}], "infrared_active_frequencies_cm-1": [156, 174, 593, 657, 791, 879], "permittivity_that_each_adds": [4.95, 2.58, 0.16, 0.13, 0.37, 1.03], "other_optical_frequencies_cm-1": [89, 93, 157, 223, 279, 575, 582, 637, 639, 663, 665, 809, 985, 1000], "highest_polar_longitudinal_frequency_cm-1": 1036}, "structure": {"cell": {"a": 5.645, "c": 8.434}, "sites": [["Ba", "4a", 0, 0, 0.25], ["Be", "8h", 0.1283, 0.6283, 0], ["N", "8h", 0.3337, 0.8337, 0]], "relaxed_in": "r²SCAN", "starting_structure": "a calculated one from the Materials Project"}, "ground_state": {"method": "r²SCAN", "program": "dft", "energy_above_hull_meV_per_atom": 0, "magnetic_order": "none"}, "notes_on_the_results": {"notes": ["The k-mesh may be coarse for the vibrations. It wasn't refined further, since a small error in their forces would change the static permittivity by under 4%.", "Of the 9.22 that the ions add to the mean permittivity, 4.95 comes from the vibration at 156 cm⁻¹ (kinetic energy 60% N, 24% Ba and 16% Be), 2.58 from that at 174 cm⁻¹ (48% N, 27% Be and 25% Ba) and 1.03 from that at 879 cm⁻¹ (52% Be and 47% N). The polar vibrations' mean frequency, weighted by what each adds and taken over inverse squares, is 178 cm⁻¹.", "The lowest optical vibration's kinetic energy is 83% Ba and 13% N, and the highest one's 62% Be and 38% N.", "The structure's symmetry forbids piezoelectricity."]}, "run_times": {"this_property": ["r²SCAN DFPT Γ-point phonons, permittivity and Born charges with their ground state (10 atoms, 5×5×5 k-mesh, further k-points of its own for the field's response): 15 s on 16 vCPUs (AMD EPYC)."]}}